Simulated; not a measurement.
{"formula": "BaCuZn2", "space_group": "R-3m", "property": "plasma frequency and Fermi velocity", "method": {"name": "r²SCAN", "program": "The DFT code and BoltzTraP2 26.3.1", "known_error": "In our tests on 28 metals, its plasma frequencies missed the measured ones by 13% in the median and were mostly too high, most of all in the magnets Fe and FeSn, at 1.7 and 2.6 times the measured."}, "notes": ["BoltzTraP2 interpolated the bands from 264 irreducible k-points. The sums over the Fermi surface are at 300 K, without spin–orbit coupling. The plasma frequency is Drude's, unscreened. All electrons are taken to have one mean free path λ, which isn't calculated. Correlations that make electrons heavier are left out."], "caution": "The crystal's structure or ground state is in some doubt; see the notes after the results.", "structure": {"cell": {"a": 4.304, "c": 17.524}, "sites": [["Ba", "3a", 0, 0, 0], ["Cu", "3b", 0, 0, 0.5], ["Zn", "6c", 0, 0, 0.1893]], "relaxed_in": "r²SCAN", "starting_structure": "a calculated one from the Alexandria database"}, "values": {"plasma_frequency_eV": 5.13, "rms_fermi_velocity_1e5_m_per_s": 6.11, "resistivity_times_mean_free_path_1e-16_ohm_m2": 13.3, "lowest_plasma_frequency_eV": 2.95, "highest_plasma_frequency_eV": 5.93, "resistivity_times_mean_free_path_along_best_axis_1e-16_ohm_m2": 10.7, "resistivity_times_mean_free_path_along_worst_axis_1e-16_ohm_m2": 25.8}, "ground_state": {"method": "r²SCAN", "program": "dft", "energy_above_hull_meV_per_atom": 17, "magnetic_order": "none"}, "notes_on_the_results": {"notes": ["The plasma frequency is 5.93 eV in the ab plane and 2.95 along c, with a root mean square of 5.13. On their own k-mesh, these sums have 0.63 states per eV and atom at the Fermi level.", "The resistivity times λ is 10.7 × 10⁻¹⁶ Ω m² in the ab plane and 25.8 along c, with a harmonic mean of 13.3.", "The remaining notes are on the crystal's structure and ground state.", "The crystal lies 17 meV per atom above another structure of this formula, one from Alexandria in space group P2_1/m."]}, "run_times": {"this_property": ["r²SCAN single point with band energies, 3 runs (4 atoms, 500 k-points): from 11 s (bands at 264 k-points) to 13 s (bands at 98 k-points) on 4 vCPUs, summing to 36 s.", "BoltzTraP2, band interpolation and Boltzmann transport, 2 runs (4 atoms, 3 bands): 9 s (98 irreducible k-points) and 11 s (264 irreducible k-points) on 4 vCPUs (AMD EPYC).", "Together these used 3.7 vCPU-minutes."]}}